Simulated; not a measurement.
{"series": "F going under NiSi(111)", "what_changes": "the coverage", "about": "These values are gathered from the members' own records, and the series may have further members that aren't given here. A pair of members is compared in the methods that have both. The methods disagree on it if two put it in opposite orders, each by more than any stated margin, and it's otherwise too close to tell if one is within that margin. Signs are counted likewise. A percentage is null where the mean size is within the margin. Agreement between methods doesn't show that they're right.", "quantities": [{"quantity": "the shallow state's energy over that on the face, in eV", "methods_and_checks": ["Plane-wave PAW DFT in VASP 6.6.1, with its usual datasets at 450 eV. rev-vdW-DF2 made the structures, from the proposals of the learned potential PET-MAD. RPBE, BEEF-vdW and r²SCAN+rVV10 are single points on those, with all lengths scaled to each one's own lattice. The face is an ideal one, in a small cell with no other defect, and energies are electronic unless they say otherwise. The shallow zone is the first 2 to 3 Å under the face, and the deep one the next as many. The values are for one atom going under, while any others stay on the face. Our check against measurements, mostly quoted ones, had only lone atoms in pure metals, with no halogen and only two on a lattice site. It added the interstitials' zero-point energies. For the deepest H's energy against the enthalpy of solution in the bulk, in 14 cases (H), rev-vdW-DF2 was off by a mean 0.11 eV (24% of their mean size), and by 21% in the changes between them, which met our mark. The first figure is 42% in RPBE, 52% in BEEF-vdW and 23% in r²SCAN+rVV10. For the face's state against the deepest, beside the enthalpy of segregation, in 15 cases (C, S, Si and H), rev-vdW-DF2 was off by a mean 0.29 eV (23% of their mean size), and by 56% in the changes between them, which missed our mark. The first figure is 25% in RPBE, 25% in BEEF-vdW and 30% in r²SCAN+rVV10. Those on a lattice site were off by 0.70 eV (50%) and 0.75 eV (79%), against measurements that we had marked beforehand as weak. For the barriers against measured ones, most of which are of diffusion in the bulk and were set beside the inner hop's, in 15 cases (C, H, N and O), rev-vdW-DF2 was off by a mean 0.24 eV (18% of their mean size), and by 34% in the changes between them, which missed our mark. The first figure is 17% in RPBE, 19% in BEEF-vdW and 19% in r²SCAN+rVV10."], "members": [{"member": "1.3 on each nm²", "note": "The shallow state has one of the film's atoms 1.5 Å off its site, so its energy includes that rearrangement. The shallow state isn't the lowest that was found. A structure with one of the film's atoms moved by over 1.5 Å lies 0.20 eV lower, in rev-vdW-DF2 on the structures' mesh, and such structures weren't sought for themselves. The deep state has one of the film's atoms 1.4 Å off its site, so its energy includes that rearrangement. The top before the shallow state has a whole plane of the film shifted sideways by 0.3 Å, so its energy may depend on the slab's size. The top before the shallow state has a minimum on its inner side that lies 0.20 eV under that side's state, so the barrier from there is that much higher.", "rev-vdW-DF2": 3.66, "RPBE": 3.68, "BEEF-vdW": 3.56, "r²SCAN+rVV10": 3.84}, {"member": "5.2 on each nm²", "note": "The shallow state isn't the lowest that was found. A structure with a further guest on another site lies 0.05 eV lower, in rev-vdW-DF2 on the structures' mesh, and such structures weren't sought for themselves. The top before the shallow state has a whole plane of the film shifted sideways by 0.3 Å, so its energy may depend on the slab's size.", "rev-vdW-DF2": 3.94, "RPBE": 4.03, "BEEF-vdW": 3.95, "r²SCAN+rVV10": 4.11}, {"member": "10.4 on each nm²", "note": "The state on the face isn't the lowest that was found. A structure with one of the film's atoms moved by over 1.5 Å lies 0.13 eV lower, in rev-vdW-DF2 on the structures' mesh, and such structures weren't sought for themselves. The shallow state isn't the lowest that was found. A structure with a further guest on another site lies 0.48 eV lower, in rev-vdW-DF2 on the structures' mesh, and such structures weren't sought for themselves. The deep state has one of the film's atoms 1.3 Å off its site, so its energy includes that rearrangement. The top before the deep state isn't on PET-MAD's lowest route, which gave none in DFT, so it may be too high. The path has a hump, at which no saddle was found. The top before the deep state has a minimum on its outer side that lies 0.18 eV under that side's state, so the barrier from there is that much higher. The top before the deep state is mainly a motion of other atoms than the one that goes in, so its prefactors are rough.", "rev-vdW-DF2": 2.95, "RPBE": 2.98, "BEEF-vdW": 2.92, "r²SCAN+rVV10": 3.16}], "agreement": {"margin": 0.05, "all methods": {"on_each_member's_sign": {"agree": 3, "disagree": 0}, "on_each_pair's_order": {"agree": 3, "disagree": 0}}, "RPBE against rev-vdW-DF2": {"on_each_member's_sign": {"agree": 3, "disagree": 0}, "on_each_pair's_order": {"agree": 3, "disagree": 0}, "mean_difference": 0.0467, "mean_absolute_difference_as_percent_of_the_mean_size": 1.3, "mean_absolute_difference_in_changes_between_members_as_percent_of_their_mean_size": 7.1}, "BEEF-vdW against rev-vdW-DF2": {"on_each_member's_sign": {"agree": 3, "disagree": 0}, "on_each_pair's_order": {"agree": 3, "disagree": 0}, "mean_difference": -0.04, "mean_absolute_difference_as_percent_of_the_mean_size": 1.3, "mean_absolute_difference_in_changes_between_members_as_percent_of_their_mean_size": 11.1}, "r²SCAN+rVV10 against rev-vdW-DF2": {"on_each_member's_sign": {"agree": 3, "disagree": 0}, "on_each_pair's_order": {"agree": 3, "disagree": 0}, "mean_difference": 0.187, "mean_absolute_difference_as_percent_of_the_mean_size": 5.3, "mean_absolute_difference_in_changes_between_members_as_percent_of_their_mean_size": 4.0}}}, {"quantity": "the deep state's energy over that on the face, in eV", "methods_and_checks": ["Plane-wave PAW DFT in VASP 6.6.1, with its usual datasets at 450 eV. rev-vdW-DF2 made the structures, from the proposals of the learned potential PET-MAD. RPBE, BEEF-vdW and r²SCAN+rVV10 are single points on those, with all lengths scaled to each one's own lattice. The face is an ideal one, in a small cell with no other defect, and energies are electronic unless they say otherwise. The shallow zone is the first 2 to 3 Å under the face, and the deep one the next as many. The values are for one atom going under, while any others stay on the face. Our check against measurements, mostly quoted ones, had only lone atoms in pure metals, with no halogen and only two on a lattice site. It added the interstitials' zero-point energies. For the deepest H's energy against the enthalpy of solution in the bulk, in 14 cases (H), rev-vdW-DF2 was off by a mean 0.11 eV (24% of their mean size), and by 21% in the changes between them, which met our mark. The first figure is 42% in RPBE, 52% in BEEF-vdW and 23% in r²SCAN+rVV10. For the face's state against the deepest, beside the enthalpy of segregation, in 15 cases (C, S, Si and H), rev-vdW-DF2 was off by a mean 0.29 eV (23% of their mean size), and by 56% in the changes between them, which missed our mark. The first figure is 25% in RPBE, 25% in BEEF-vdW and 30% in r²SCAN+rVV10. Those on a lattice site were off by 0.70 eV (50%) and 0.75 eV (79%), against measurements that we had marked beforehand as weak. For the barriers against measured ones, most of which are of diffusion in the bulk and were set beside the inner hop's, in 15 cases (C, H, N and O), rev-vdW-DF2 was off by a mean 0.24 eV (18% of their mean size), and by 34% in the changes between them, which missed our mark. The first figure is 17% in RPBE, 19% in BEEF-vdW and 19% in r²SCAN+rVV10."], "members": [{"member": "1.3 on each nm²", "note": "The shallow state has one of the film's atoms 1.5 Å off its site, so its energy includes that rearrangement. The shallow state isn't the lowest that was found. A structure with one of the film's atoms moved by over 1.5 Å lies 0.20 eV lower, in rev-vdW-DF2 on the structures' mesh, and such structures weren't sought for themselves. The deep state has one of the film's atoms 1.4 Å off its site, so its energy includes that rearrangement. The top before the shallow state has a whole plane of the film shifted sideways by 0.3 Å, so its energy may depend on the slab's size. The top before the shallow state has a minimum on its inner side that lies 0.20 eV under that side's state, so the barrier from there is that much higher.", "rev-vdW-DF2": 4.26, "RPBE": 4.31, "BEEF-vdW": 4.2, "r²SCAN+rVV10": 4.49}, {"member": "5.2 on each nm²", "note": "The shallow state isn't the lowest that was found. A structure with a further guest on another site lies 0.05 eV lower, in rev-vdW-DF2 on the structures' mesh, and such structures weren't sought for themselves. The top before the shallow state has a whole plane of the film shifted sideways by 0.3 Å, so its energy may depend on the slab's size.", "rev-vdW-DF2": 3.57, "RPBE": 3.68, "BEEF-vdW": 3.6, "r²SCAN+rVV10": 3.68}, {"member": "10.4 on each nm²", "note": "The state on the face isn't the lowest that was found. A structure with one of the film's atoms moved by over 1.5 Å lies 0.13 eV lower, in rev-vdW-DF2 on the structures' mesh, and such structures weren't sought for themselves. The shallow state isn't the lowest that was found. A structure with a further guest on another site lies 0.48 eV lower, in rev-vdW-DF2 on the structures' mesh, and such structures weren't sought for themselves. The deep state has one of the film's atoms 1.3 Å off its site, so its energy includes that rearrangement. The top before the deep state isn't on PET-MAD's lowest route, which gave none in DFT, so it may be too high. The path has a hump, at which no saddle was found. The top before the deep state has a minimum on its outer side that lies 0.18 eV under that side's state, so the barrier from there is that much higher. The top before the deep state is mainly a motion of other atoms than the one that goes in, so its prefactors are rough.", "rev-vdW-DF2": 2.5, "RPBE": 2.56, "BEEF-vdW": 2.53, "r²SCAN+rVV10": 2.62}], "agreement": {"margin": 0.05, "all methods": {"on_each_member's_sign": {"agree": 3, "disagree": 0}, "on_each_pair's_order": {"agree": 3, "disagree": 0}}, "RPBE against rev-vdW-DF2": {"on_each_member's_sign": {"agree": 3, "disagree": 0}, "on_each_pair's_order": {"agree": 3, "disagree": 0}, "mean_difference": 0.0733, "mean_absolute_difference_as_percent_of_the_mean_size": 2.1, "mean_absolute_difference_in_changes_between_members_as_percent_of_their_mean_size": 3.4}, "BEEF-vdW against rev-vdW-DF2": {"on_each_member's_sign": {"agree": 3, "disagree": 0}, "on_each_pair's_order": {"agree": 3, "disagree": 0}, "mean_difference": 0.0, "mean_absolute_difference_as_percent_of_the_mean_size": 1.2, "mean_absolute_difference_in_changes_between_members_as_percent_of_their_mean_size": 5.1}, "r²SCAN+rVV10 against rev-vdW-DF2": {"on_each_member's_sign": {"agree": 3, "disagree": 0}, "on_each_pair's_order": {"agree": 3, "disagree": 0}, "mean_difference": 0.153, "mean_absolute_difference_as_percent_of_the_mean_size": 4.5, "mean_absolute_difference_in_changes_between_members_as_percent_of_their_mean_size": 6.8}}}, {"quantity": "the barrier from the face to the shallow state, in eV", "methods_and_checks": ["Plane-wave PAW DFT in VASP 6.6.1, with its usual datasets at 450 eV. rev-vdW-DF2 made the structures, from the proposals of the learned potential PET-MAD. RPBE, BEEF-vdW and r²SCAN+rVV10 are single points on those, with all lengths scaled to each one's own lattice. The face is an ideal one, in a small cell with no other defect, and energies are electronic unless they say otherwise. The shallow zone is the first 2 to 3 Å under the face, and the deep one the next as many. The values are for one atom going under, while any others stay on the face. Our check against measurements, mostly quoted ones, had only lone atoms in pure metals, with no halogen and only two on a lattice site. It added the interstitials' zero-point energies. For the deepest H's energy against the enthalpy of solution in the bulk, in 14 cases (H), rev-vdW-DF2 was off by a mean 0.11 eV (24% of their mean size), and by 21% in the changes between them, which met our mark. The first figure is 42% in RPBE, 52% in BEEF-vdW and 23% in r²SCAN+rVV10. For the face's state against the deepest, beside the enthalpy of segregation, in 15 cases (C, S, Si and H), rev-vdW-DF2 was off by a mean 0.29 eV (23% of their mean size), and by 56% in the changes between them, which missed our mark. The first figure is 25% in RPBE, 25% in BEEF-vdW and 30% in r²SCAN+rVV10. Those on a lattice site were off by 0.70 eV (50%) and 0.75 eV (79%), against measurements that we had marked beforehand as weak. For the barriers against measured ones, most of which are of diffusion in the bulk and were set beside the inner hop's, in 15 cases (C, H, N and O), rev-vdW-DF2 was off by a mean 0.24 eV (18% of their mean size), and by 34% in the changes between them, which missed our mark. The first figure is 17% in RPBE, 19% in BEEF-vdW and 19% in r²SCAN+rVV10."], "members": [{"member": "1.3 on each nm²", "note": "The shallow state has one of the film's atoms 1.5 Å off its site, so its energy includes that rearrangement. The shallow state isn't the lowest that was found. A structure with one of the film's atoms moved by over 1.5 Å lies 0.20 eV lower, in rev-vdW-DF2 on the structures' mesh, and such structures weren't sought for themselves. The deep state has one of the film's atoms 1.4 Å off its site, so its energy includes that rearrangement. The top before the shallow state has a whole plane of the film shifted sideways by 0.3 Å, so its energy may depend on the slab's size. The top before the shallow state has a minimum on its inner side that lies 0.20 eV under that side's state, so the barrier from there is that much higher.", "rev-vdW-DF2": 3.66, "RPBE": 3.68, "BEEF-vdW": 3.56, "r²SCAN+rVV10": 3.94}, {"member": "5.2 on each nm²", "note": "The shallow state isn't the lowest that was found. A structure with a further guest on another site lies 0.05 eV lower, in rev-vdW-DF2 on the structures' mesh, and such structures weren't sought for themselves. The top before the shallow state has a whole plane of the film shifted sideways by 0.3 Å, so its energy may depend on the slab's size.", "rev-vdW-DF2": 4.14, "RPBE": 4.23, "BEEF-vdW": 4.17, "r²SCAN+rVV10": 4.47}, {"member": "10.4 on each nm²", "note": "The state on the face isn't the lowest that was found. A structure with one of the film's atoms moved by over 1.5 Å lies 0.13 eV lower, in rev-vdW-DF2 on the structures' mesh, and such structures weren't sought for themselves. The shallow state isn't the lowest that was found. A structure with a further guest on another site lies 0.48 eV lower, in rev-vdW-DF2 on the structures' mesh, and such structures weren't sought for themselves. The deep state has one of the film's atoms 1.3 Å off its site, so its energy includes that rearrangement. The top before the deep state isn't on PET-MAD's lowest route, which gave none in DFT, so it may be too high. The path has a hump, at which no saddle was found. The top before the deep state has a minimum on its outer side that lies 0.18 eV under that side's state, so the barrier from there is that much higher. The top before the deep state is mainly a motion of other atoms than the one that goes in, so its prefactors are rough.", "rev-vdW-DF2": 3.03, "RPBE": 3.06, "BEEF-vdW": 3.02, "r²SCAN+rVV10": 3.26}], "agreement": {"margin": 0.05, "all methods": {"on_each_member's_sign": {"agree": 3, "disagree": 0}, "on_each_pair's_order": {"agree": 3, "disagree": 0}}, "RPBE against rev-vdW-DF2": {"on_each_member's_sign": {"agree": 3, "disagree": 0}, "on_each_pair's_order": {"agree": 3, "disagree": 0}, "mean_difference": 0.0467, "mean_absolute_difference_as_percent_of_the_mean_size": 1.3, "mean_absolute_difference_in_changes_between_members_as_percent_of_their_mean_size": 6.3}, "BEEF-vdW against rev-vdW-DF2": {"on_each_member's_sign": {"agree": 3, "disagree": 0}, "on_each_pair's_order": {"agree": 3, "disagree": 0}, "mean_difference": -0.0267, "mean_absolute_difference_as_percent_of_the_mean_size": 1.3, "mean_absolute_difference_in_changes_between_members_as_percent_of_their_mean_size": 11.7}, "r²SCAN+rVV10 against rev-vdW-DF2": {"on_each_member's_sign": {"agree": 3, "disagree": 0}, "on_each_pair's_order": {"agree": 3, "disagree": 0}, "mean_difference": 0.28, "mean_absolute_difference_as_percent_of_the_mean_size": 7.8, "mean_absolute_difference_in_changes_between_members_as_percent_of_their_mean_size": 9.0}}}]}